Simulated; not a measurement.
{"series": "exchange with a surface group, as the crystal changes (reaction: SiH₄(g) + H* → SiH₃* + H₂(g); face: (0001); cover of the other sites: H)", "what_changes": "the crystal", "about": "These values are gathered from the members' own records, and the series may have further members that aren't given here. A pair of members is compared in the methods that have both. The methods disagree on it if two put it in opposite orders, each by more than any stated margin, and it's otherwise too close to tell if one is within that margin. Signs are counted likewise. A percentage is null where the mean size is within the margin. Agreement between methods doesn't show that they're right.", "quantities": [{"quantity": "the barrier from the lowest earlier minimum on the surface to the saddle, in eV"}, {"quantity": "the largest rise on the whole way from the reactants to the products, any desorption included, in eV"}, {"quantity": "the saddle's energy from the gas, in eV"}, {"quantity": "the adsorption energy, in eV", "methods_and_checks": [{"for": ["4H-SiC, at a surface Si atom"], "about": "Plane-wave PAW DFT on slabs in the DFT code, with no zero-point terms. A learned potential proposed the structures, r²SCAN+rVV10 converged them, and any other method is a single point on those. This sort of step hasn't been checked against measurements. Where 17 of our saddles' energies from the gas were set against experiments, mostly for small molecules on silicon and metals, r²SCAN+rVV10 was off by 0.38 eV on average (70% of their mean size), and too low in 16. On the same structures the error was 0.30 eV (55%) in rev-vdW-DF2, 0.28 eV (51%) in RPBE. RPBE has no dispersion term, so can put a state that dispersion binds, as it does a large adsorbed molecule, far too high. The methods' agreement is therefore also counted without it. A value “on a cluster” is a hybrid's on the slab, corrected to the named method on a cluster that is cut from it, and so isn't independent of that hybrid's."}, {"for": ["AlN, at a surface Al atom, with one top atom in four uncovered", "GaN, at a surface Ga atom, with one top atom in four uncovered", "InN, at a surface In atom, with one top atom in four uncovered"], "about": "Plane-wave PAW DFT on slabs in the DFT code, with no zero-point terms. A learned potential proposed the structures, r²SCAN+rVV10 converged them, and any other method is a single point on those. This sort of step hasn't been checked against measurements. Where 17 of our saddles' energies from the gas were set against experiments, mostly for small molecules on silicon and metals, r²SCAN+rVV10 was off by 0.38 eV on average (70% of their mean size), and too low in 16. On the same structures the error was 0.30 eV (55%) in rev-vdW-DF2, 0.28 eV (51%) in RPBE. RPBE has no dispersion term, so can put a state that dispersion binds, as it does a large adsorbed molecule, far too high. The methods' agreement is therefore also counted without it."}], "members": [{"member": "4H-SiC, at a surface Si atom", "note": "Its own record lists a doubt.", "r²SCAN+rVV10": -0.13, "CCSD(T) on a cluster": -0.17, "HSE06-D3(BJ)": -0.21, "rev-vdW-DF2": -0.14, "RPBE": 0.06, "ωB97M-V": -0.17}, {"member": "AlN, at a surface Al atom, with one top atom in four uncovered", "r²SCAN+rVV10": -0.91, "HSE06-D3(BJ)": -1.0, "rev-vdW-DF2": -0.84, "RPBE": -0.32, "ωB97M-V": -0.95}, {"member": "GaN, at a surface Ga atom, with one top atom in four uncovered", "note": "Its own record lists a doubt.", "r²SCAN+rVV10": -0.62, "HSE06-D3(BJ)": -0.7, "rev-vdW-DF2": -0.54, "RPBE": -0.03, "ωB97M-V": -0.63}, {"member": "InN, at a surface In atom, with one top atom in four uncovered", "note": "Its own record lists a doubt.", "r²SCAN+rVV10": -0.5, "HSE06-D3(BJ)": -0.6, "rev-vdW-DF2": -0.44, "RPBE": -0.03, "ωB97M-V": -0.55}], "agreement": {"margin": 0.03, "all methods but CCSD(T) on a cluster and RPBE": {"on_each_member's_sign": {"agree": 4, "disagree": 0}, "on_each_pair's_order": {"agree": 6, "disagree": 0}}, "all methods": {"on_each_member's_sign": {"agree": 1, "disagree": 1, "too_close_to_tell": 2}, "on_each_pair's_order": {"agree": 5, "disagree": 0, "too_close_to_tell": 1}}, "HSE06-D3(BJ) against r²SCAN+rVV10": {"on_each_member's_sign": {"agree": 4, "disagree": 0}, "on_each_pair's_order": {"agree": 6, "disagree": 0}, "mean_difference": -0.0875, "mean_absolute_difference_as_percent_of_the_mean_size": 16.2, "mean_absolute_difference_in_changes_between_members_as_percent_of_their_mean_size": 2.8}, "rev-vdW-DF2 against r²SCAN+rVV10": {"on_each_member's_sign": {"agree": 4, "disagree": 0}, "on_each_pair's_order": {"agree": 6, "disagree": 0}, "mean_difference": 0.05, "mean_absolute_difference_as_percent_of_the_mean_size": 10.2, "mean_absolute_difference_in_changes_between_members_as_percent_of_their_mean_size": 11.4}, "ωB97M-V against r²SCAN+rVV10": {"on_each_member's_sign": {"agree": 4, "disagree": 0}, "on_each_pair's_order": {"agree": 6, "disagree": 0}, "mean_difference": -0.035, "mean_absolute_difference_as_percent_of_the_mean_size": 6.5, "mean_absolute_difference_in_changes_between_members_as_percent_of_their_mean_size": 4.9}, "RPBE against r²SCAN+rVV10": {"on_each_member's_sign": {"agree": 1, "disagree": 1, "too_close_to_tell": 2}, "on_each_pair's_order": {"agree": 5, "disagree": 0, "too_close_to_tell": 1}, "mean_difference": 0.46, "mean_absolute_difference_as_percent_of_the_mean_size": 85.2, "mean_absolute_difference_in_changes_between_members_as_percent_of_their_mean_size": 53.7}}}, {"quantity": "the reaction energy, in eV", "methods_and_checks": [{"for": ["4H-SiC, at a surface Si atom"], "about": "Plane-wave PAW DFT on slabs in the DFT code, with no zero-point terms. A learned potential proposed the structures, r²SCAN+rVV10 converged them, and any other method is a single point on those. This sort of step hasn't been checked against measurements. Where 17 of our saddles' energies from the gas were set against experiments, mostly for small molecules on silicon and metals, r²SCAN+rVV10 was off by 0.38 eV on average (70% of their mean size), and too low in 16. On the same structures the error was 0.30 eV (55%) in rev-vdW-DF2, 0.28 eV (51%) in RPBE. RPBE has no dispersion term, so can put a state that dispersion binds, as it does a large adsorbed molecule, far too high. The methods' agreement is therefore also counted without it. A value “on a cluster” is a hybrid's on the slab, corrected to the named method on a cluster that is cut from it, and so isn't independent of that hybrid's."}, {"for": ["AlN, at a surface Al atom, with one top atom in four uncovered", "GaN, at a surface Ga atom, with one top atom in four uncovered", "InN, at a surface In atom, with one top atom in four uncovered"], "about": "Plane-wave PAW DFT on slabs in the DFT code, with no zero-point terms. A learned potential proposed the structures, r²SCAN+rVV10 converged them, and any other method is a single point on those. This sort of step hasn't been checked against measurements. Where 17 of our saddles' energies from the gas were set against experiments, mostly for small molecules on silicon and metals, r²SCAN+rVV10 was off by 0.38 eV on average (70% of their mean size), and too low in 16. On the same structures the error was 0.30 eV (55%) in rev-vdW-DF2, 0.28 eV (51%) in RPBE. RPBE has no dispersion term, so can put a state that dispersion binds, as it does a large adsorbed molecule, far too high. The methods' agreement is therefore also counted without it."}], "members": [{"member": "4H-SiC, at a surface Si atom", "note": "Its own record lists a doubt.", "r²SCAN+rVV10": 0.17, "HSE06-D3(BJ)": 0.0, "rev-vdW-DF2": 0.11, "RPBE": 0.48, "ωB97M-V": 0.19}, {"member": "AlN, at a surface Al atom, with one top atom in four uncovered", "r²SCAN+rVV10": -0.39, "HSE06-D3(BJ)": -0.56, "rev-vdW-DF2": -0.39, "RPBE": -0.01, "ωB97M-V": -0.35}, {"member": "GaN, at a surface Ga atom, with one top atom in four uncovered", "note": "Its own record lists a doubt.", "r²SCAN+rVV10": -0.16, "HSE06-D3(BJ)": -0.28, "rev-vdW-DF2": -0.18, "RPBE": 0.15, "ωB97M-V": -0.15}, {"member": "InN, at a surface In atom, with one top atom in four uncovered", "note": "Its own record lists a doubt.", "r²SCAN+rVV10": -0.36, "HSE06-D3(BJ)": -0.46, "rev-vdW-DF2": -0.38, "RPBE": -0.13, "ωB97M-V": -0.32}], "agreement": {"margin": 0.03, "all methods but RPBE": {"on_each_member's_sign": {"agree": 3, "disagree": 0, "too_close_to_tell": 1}, "on_each_pair's_order": {"agree": 5, "disagree": 0, "too_close_to_tell": 1}}, "all methods": {"on_each_member's_sign": {"agree": 1, "disagree": 1, "too_close_to_tell": 2}, "on_each_pair's_order": {"agree": 5, "disagree": 1}}, "HSE06-D3(BJ) against r²SCAN+rVV10": {"on_each_member's_sign": {"agree": 3, "disagree": 0, "too_close_to_tell": 1}, "on_each_pair's_order": {"agree": 5, "disagree": 0, "too_close_to_tell": 1}, "mean_difference": -0.14, "mean_absolute_difference_as_percent_of_the_mean_size": 51.9, "mean_absolute_difference_in_changes_between_members_as_percent_of_their_mean_size": 13.8}, "rev-vdW-DF2 against r²SCAN+rVV10": {"on_each_member's_sign": {"agree": 4, "disagree": 0}, "on_each_pair's_order": {"agree": 5, "disagree": 0, "too_close_to_tell": 1}, "mean_difference": -0.025, "mean_absolute_difference_as_percent_of_the_mean_size": 9.3, "mean_absolute_difference_in_changes_between_members_as_percent_of_their_mean_size": 9.6}, "ωB97M-V against r²SCAN+rVV10": {"on_each_member's_sign": {"agree": 4, "disagree": 0}, "on_each_pair's_order": {"agree": 5, "disagree": 0, "too_close_to_tell": 1}, "mean_difference": 0.0275, "mean_absolute_difference_as_percent_of_the_mean_size": 10.2, "mean_absolute_difference_in_changes_between_members_as_percent_of_their_mean_size": 5.9}, "RPBE against r²SCAN+rVV10": {"on_each_member's_sign": {"agree": 2, "disagree": 1, "too_close_to_tell": 1}, "on_each_pair's_order": {"agree": 5, "disagree": 0, "too_close_to_tell": 1}, "mean_difference": 0.307, "mean_absolute_difference_as_percent_of_the_mean_size": 113.9, "mean_absolute_difference_in_changes_between_members_as_percent_of_their_mean_size": 23.9}}}]}